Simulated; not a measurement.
{"formula": "NbOI2", "space_group": "C2", "property": "Bader charges", "method": {"name": "r²SCAN+rVV10, with Bader's analysis of the density", "program": "our DFT code", "known_error": "In our tests on over 100 crystals, our DFT code's and VASP's mean charges of an element differed by 0.01 e in the median, and by about 0.3 e at most, in perchlorates, where our DFT code's match a calculation with all the electrons."}, "notes": ["Sites are numbered by element in the order of the structure's list, and are given only where an element's atoms differ by 0.05 e or more.", "A Bader charge is not an oxidation state: in a salt it's usually smaller, and in an alloy it also counts how the atoms share the space.", "Our own script averages the atoms' charges, and gives any maximum of the density on a bond between two like atoms of a non-metal or metalloid to those atoms.", "The values leave out spin–orbit coupling."], "caution": "The crystal's structure or ground state is in some doubt; see the notes after the results.", "structure": {"cell": {"a": 15.341, "b": 3.898, "c": 7.527, "beta": 105.36}, "sites": [["Nb", "4c", 0.0005, 0, 0.2924], ["O", "4c", 0.0008, 0.4703, 0.2877], ["I", "4c", 0.1275, 0.9622, 0.0677], ["I", "4c", 0.1546, 0.9665, 0.5856]], "relaxed_in": "r²SCAN+rVV10", "starting_structure": "a calculated one from the Materials Project"}, "values": {"mean_charges_e": {"Nb": 1.96, "O": -1.14, "I": -0.41}, "charges_of_unlike_sites_e": {"I1": -0.44, "I2": -0.37}, "mean_basin_volumes_Å3": {"Nb": 13.1, "O": 14.6, "I": 40.4}}, "ground_state": {"method": "r²SCAN+rVV10", "program": "our DFT code", "energy_above_hull_meV_per_atom": 0, "magnetic_order": "none"}, "notes_on_the_results": {"notes": ["The remaining notes are on the crystal's structure and ground state.", "At its size, the gap in r²SCAN+rVV10 is typically 20 to 40% too narrow, by our tests, and can be under half the real one."]}, "run_times": {"this_property": ["Our DFT code, r²SCAN+rVV10 single point with Bader charges (8 atoms, 200 k-points): 44 s on 4 vCPUs (AMD EPYC)."]}}